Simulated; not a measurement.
{"formula": "Ag2AsOF5", "space_group": "Imm2", "property": "second-order optical susceptibility", "method": {"name": "r²SCAN perturbation theory to third order, for the electrons at low frequency with the ions held", "program": "The DFT code, with our own scripts for the figures over directions", "known_error": "In our tests on 17 crystals with gaps over 1.5 eV in r²SCAN, a main entry was typically 15% from the one measured with infrared light and at worst 3 times it, in NaNO₂, and small entries were far rougher."}, "notes": ["The response has local fields but no excitons, and keeps r²SCAN's own gap, which is about 1.9 eV on its k-mesh, though a mesh can miss the band edges.", "d is half of χ⁽²⁾, in Voigt's notation with x, y and z along a, b and c. Symmetry, and Kleinman's at low frequency, gives the entries that aren't listed, and all change sign in the inverted crystal.", "A powder's d is Kurtz and Perry's root mean square over orientations, which ignores phase matching. The largest d is a size, without its sign.", "Miller's ratio is the powder's d over the cube of the mean linear susceptibility.", "The remaining notes are on the crystal's structure and ground state.", "r²SCAN puts Cu's and Ag's filled d levels too high, so such a compound's gap is typically 1 to 2 eV too narrow, and can close."], "caution": "Some of these results are doubtful; see the notes after them.", "values": {"powder_d_pm_per_V": 0.88, "largest_d_with_pump_and_harmonic_polarised_alike_pm_per_V": 1.95, "light_polarised_for_that_d": "along c", "d_pm_per_V": {"d33": 1.95, "d31": 0.34, "d32": -0.31}, "refractive_indices_for_light_polarised": {"along a": 1.514, "along b": 1.553, "along c": 1.554}, "miller_ratio_pm_per_V": 0.339}, "structure": {"cell": {"a": 6.196, "b": 7.875, "c": 6.275}, "sites": [["Ag", "4d", 0, 0.2426, 0], ["As", "2a", 0, 0, 0.4384], ["O", "2a", 0, 0, 0.1694], ["F", "2a", 0, 0, 0.7221], ["F", "4c", 0.2908, 0, 0.4627], ["F", "4d", 0, 0.224, 0.4628]], "relaxed_in": "r²SCAN", "starting_structure": "a calculated one, made by putting other elements into a structure from the Materials Project or the Crystallography Open Database and relaxing it with the learned potential PET-OMat"}, "ground_state": {"method": "r²SCAN", "program": "dft", "energy_above_hull_meV_per_atom": 66, "magnetic_order": "none"}, "notes_on_the_results": {"notes": ["A vibration at Γ is imaginary, at 53i cm⁻¹, so in r²SCAN the crystal would distort, unless zero-point motion or heat holds it. The values are for the structure as it stands."]}, "run_times": {"this_property": ["r²SCAN DFPT Raman tensors and χ⁽²⁾ with their ground state (9 atoms, 4×4×4 k-mesh, further k-points of its own for the field's response): 1.8 min on 16 vCPUs (Intel Xeon)."]}}